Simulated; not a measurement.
{"material": "amorphous In₂₀As₈Te₇₂", "nominal_atomic_percent": {"As": 8.0, "In": 20.0, "Te": 72.0}, "how_its_cells_were_made": "A learned potential (a NEP) cooled 6 melts of about 100 atoms (starting temperature 1200 K) at 0.7 K/ps, under 0.3 GPa, and another, PET-MAD, annealed them. VASP, in r²SCAN+rVV10 without spin, then relaxed each glass's atoms and volume at 0 K. The melts were cooled under a load, which was chosen to bring six trial glasses near their measured densities. So fast a quench leaves more disorder than a real glass has, and the composition may really crystallise or unmix.", "cell": "Number 6 of 6. One cell's values scatter about the glass's.", "atoms_in_the_cell": {"As": 8, "In": 20, "Te": 72}, "structure": {"method": "A learned potential's quench, last relaxed in r²SCAN+rVV10 by our DFT code.", "cubic_cell_side_angstrom": 15.255, "positions_angstrom": {"As": [[11.14, 8.98, 10.54], [2.51, 5.61, 6.98], [11.85, 4.88, 4.45], [12.16, 12.16, 14.96], [3.11, 4.82, 1.19], [4.57, 10.75, 6.66], [0.68, 10.12, 0.84], [5.63, 2.19, 7.05]], "In": [[14.31, 14.97, 6.04], [0.97, 9.31, 7.16], [7.76, 9.54, 13.39], [9.36, 7.36, 5.93], [11.44, 12.54, 5.29], [12.73, 0.26, 1.86], [6.78, 12.67, 0.68], [12.54, 3.65, 0.14], [5.08, 12.38, 11.78], [14.64, 6.11, 9.23], [15.25, 3.29, 3.96], [3.76, 8.58, 13.7], [11.82, 3.23, 11.67], [2.96, 12.48, 3.81], [7.27, 2.37, 11.02], [5.36, 15.14, 4.04], [1.24, 11.38, 11.09], [6.88, 5.26, 14.17], [8.7, 5.98, 10.68], [2.6, 3.26, 9.81]], "Te": [[14.03, 3.28, 9.64], [1.97, 3.03, 7.06], [13.31, 12.57, 2.08], [8.84, 14.02, 2.22], [10.19, 11.06, 9.24], [2.68, 12.64, 13.21], [1.9, 12.97, 8.65], [6.74, 2.27, 4.45], [1.22, 8.43, 12.44], [2.71, 9.63, 9.35], [4.4, 5.82, 13.05], [2.33, 6.09, 9.64], [7.29, 13.6, 13.21], [14.9, 9.09, 3.05], [10.35, 11.61, 2.72], [14.32, 13.03, 13.75], [7.38, 8.2, 7.94], [7.17, 13.28, 5.19], [4.5, 14.09, 1.53], [2.26, 9.74, 4.69], [13.81, 12.12, 11.22], [9.02, 6.97, 13.32], [3.37, 2.19, 0.86], [13.78, 8.65, 10.34], [3.28, 9.57, 1.04], [6.87, 9.9, 0.73], [7.91, 0.94, 7.0], [13.91, 10.65, 7.85], [10.89, 14.88, 10.07], [14.28, 12.15, 5.43], [6.53, 4.79, 7.41], [5.94, 7.03, 3.83], [6.51, 11.15, 8.36], [0.85, 4.87, 15.13], [9.96, 2.79, 0.99], [9.95, 10.58, 6.55], [12.33, 9.53, 14.72], [9.6, 5.61, 1.88], [0.58, 2.95, 11.77], [10.88, 1.62, 3.54], [0.11, 6.66, 6.45], [10.29, 15.0, 15.24], [7.27, 2.49, 13.77], [5.65, 11.2, 4.24], [15.24, 0.55, 3.47], [12.58, 5.36, 13.21], [13.44, 3.58, 6.12], [3.93, 1.55, 13.43], [11.47, 15.23, 6.1], [8.11, 14.97, 9.77], [13.64, 5.09, 2.39], [2.69, 4.16, 3.74], [9.31, 11.79, 12.68], [9.08, 4.55, 6.2], [0.96, 12.74, 1.58], [1.71, 0.1, 12.44], [4.97, 8.14, 6.55], [15.21, 7.51, 14.75], [8.24, 8.48, 3.65], [3.06, 14.67, 5.54], [12.08, 8.68, 2.16], [5.97, 5.32, 10.31], [4.79, 1.53, 9.88], [6.9, 5.05, 1.76], [12.15, 7.43, 5.21], [9.64, 3.42, 9.89], [10.64, 7.02, 8.94], [12.05, 0.58, 12.48], [5.51, 9.58, 11.67], [14.1, 1.41, 14.93], [0.27, 15.24, 8.57], [4.85, 13.43, 9.12]]}}, "density": {"method": "The volume that VASP's r²SCAN+rVV10 gave after the learned potential's quench.", "known_error": "It was about 4% under the measured density in 32 chalcogenide glasses and films.", "g_per_cm3": 5.65}, "thermal_conductivity": {"method": "Calculated by the harmonic theory of Allen and Feldman, in r²SCAN+rVV10 without spin, by our plane-wave PAW DFT code. That relaxed the cell's atoms again at its volume, to 0.003 eV/Å, and found its force constants by perturbation theory, at 300 eV and Γ. They were interpolated to 4×4×4 wavevectors. The long-ranged forces of the Born charges are left out in this cell, where the filled and empty levels at that k-point, which may be a defect's, lie within 0.5 eV, and the levels there are smeared by 0.05 eV. A mode's diffusivity sums its couplings to the others by the heat flux, and we gave that sum's delta function a Gaussian's standard deviation of 0.27 meV, which is four spacings of the lower half of the modes. The modes have Bose–Einstein statistics, and the structure is frozen at every temperature. Anharmonicity, the long free paths of sound waves, any electrons' heat and a film's interfaces are left out.", "known_error": "It usually reads low, and it failed its check on changes. For about 35 chalcogenide glasses and films at room temperature, it gave a median of about 0.75 of the measured value, and 0.6 to 1.15 for eight in ten. Most bulk selenides read about 0.7, as did Ge₂Sb₂Te₅, the best-measured film, while one laboratory's films and two Te-rich glasses mostly read high. It followed the changes among bulk Ge–Ga–Se glasses, but among like tellurides it did worse than assuming none. Other temperatures are unchecked, and many such glasses soften or crystallise below 600 K.", "at_300_k_w_per_m_k": 0.128, "along_x_y_and_z_at_300_k_w_per_m_k": [0.125, 0.127, 0.133], "by_temperature_w_per_m_k": {"100 K": 0.122, "150 K": 0.126, "200 K": 0.127, "250 K": 0.128, "300 K": 0.128, "400 K": 0.129, "500 K": 0.129, "600 K": 0.129}}, "run_times": ["r²SCAN+rVV10 relaxation, perturbation theory and Allen–Feldman sums in our DFT code (100 atoms): 3,383 s on 16 vCPUs (AMD EPYC)."]}